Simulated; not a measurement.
{"formula": "Sr2AgSi2", "space_group": "C2/m", "property": "plasma frequency and Fermi velocity", "method": {"name": "r²SCAN", "program": "The DFT code and BoltzTraP2 26.3.1", "known_error": "In our tests on 28 metals, its plasma frequencies missed the measured ones by 13% in the median and were mostly too high, most of all in the magnets Fe and FeSn, at 1.7 and 2.6 times the measured."}, "notes": ["BoltzTraP2 interpolated the bands from 599 irreducible k-points. The sums over the Fermi surface are at 300 K, without spin–orbit coupling. The plasma frequency is Drude's, unscreened. All electrons are taken to have one mean free path λ, which isn't calculated. Correlations that make electrons heavier are left out."], "values": {"plasma_frequency_eV": 2.45, "rms_fermi_velocity_1e5_m_per_s": 3.59, "resistivity_times_mean_free_path_1e-16_ohm_m2": 31.7, "lowest_plasma_frequency_eV": 1.65, "highest_plasma_frequency_eV": 3.17, "resistivity_times_mean_free_path_along_best_axis_1e-16_ohm_m2": 22.0, "resistivity_times_mean_free_path_along_worst_axis_1e-16_ohm_m2": 58.7}, "structure": {"cell": {"a": 11.484, "b": 4.547, "c": 11.274, "beta": 117.55}, "sites": [["Sr", "4i", 0.0991, 0, 0.3998], ["Sr", "4i", 0.2866, 0, 0.8441], ["Ag", "4i", 0.4332, 0, 0.1782], ["Si", "4i", 0.0409, 0, 0.9233], ["Si", "4i", 0.3963, 0, 0.3965]], "relaxed_in": "r²SCAN", "starting_structure": "a calculated one from the Alexandria database"}, "ground_state": {"method": "r²SCAN", "program": "dft", "energy_above_hull_meV_per_atom": 37, "magnetic_order": "none"}, "notes_on_the_results": {"notes": ["The plasma frequency is 3.17 eV along b, 2.29 at 16° from a and 1.65 at 16° from the normal to the ab plane, with a root mean square of 2.45. On their own k-mesh, these sums have 0.47 states per eV and atom at the Fermi level.", "The resistivity times λ is 22.0 × 10⁻¹⁶ Ω m² along b, 31.3 at 8° from a and 58.7 at 8° from the normal to the ab plane, with a harmonic mean of 31.7."]}, "run_times": {"this_property": ["r²SCAN single point with band energies, 5 runs (10 atoms, 200 k-points): from 11 s (bands at 86 k-points) to 24 s (bands at 320 k-points) on 16 vCPUs (AMD EPYC), summing to 91 s.", "BoltzTraP2, band interpolation and Boltzmann transport, 3 runs (10 atoms, 4 bands): from 2 s (257 irreducible k-points) to 3 s (599 irreducible k-points) on 4 vCPUs (AMD EPYC), summing to 8 s.", "Together these used 25 vCPU-minutes."]}}